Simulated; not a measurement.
{"formula": "SnTe3O8", "space_group": "Ia-3", "property": "point defect", "of": {"defect": "O vacancy", "site": ["O", "16c", 0.1662, 0.1662, 0.1662]}, "method": {"name": "HSE06 supercell at one k-point, with the atoms held where r²SCAN left them after a search in PBEsol, and corrected for its size", "program": "VASP 6.6.1, with our DFT code for the band gap and the permittivities, and pydefect 0.10.1 for the correction", "known_error": "Seven anion vacancies' levels were 0.5 eV from measured ones on average."}, "notes": ["Only the nearest neighbours are listed, so longer bonds may be left out.", "The remaining notes are on the crystal's structure and ground state.", "The gap in r²SCAN is typically 20 to 30% too narrow, by our tests."], "caution": "Some of these results are doubtful; see the notes after them.", "structure": {"cell": {"a": 11.256}, "sites": [["Sn", "8a", 0, 0, 0], ["Te", "24d", 0.2024, 0, 0.25], ["O", "16c", 0.1662, 0.1662, 0.1662], ["O", "48e", 0.0674, 0.1391, 0.5966]], "relaxed_in": "r²SCAN", "starting_structure": "a measured one from the Crystallography Open Database"}, "values": {"host_band_gap_eV": 4.65, "stable_charges": [2, 0], "further_charges_may_be_stable": true, "transition_levels": [{"charges": "+2/0", "above_valence_band_eV": 2.79, "below_conduction_band_eV": 1.87}]}, "ground_state": {"method": "r²SCAN", "program": "our DFT code", "energy_above_hull_meV_per_atom": 0, "magnetic_order": "none"}, "notes_on_the_results": {"notes": ["Charges from +2 to −4 were calculated, in a supercell of 48 atoms whose images lie 9.7 Å apart. There, at one mean-value k-point, away from Γ, VASP relaxed 18 defect structures with PBEsol, and then, with r²SCAN, the best at each charge that the defect held. A relaxation stops, often at its first step in the second functional, once it is predicted to gain under 4 meV more in the first or 8 meV in the second, and that gain is counted. One that runs out of steps may have up to 50 meV left. The size correction (after Kumagai and Oba) uses a static permittivity of 64. Of two sites it is on the one that is lowest at a charge of +2, by 0.51 eV in PBEsol. Its other charges were started only there, and on another site its levels may differ.", "VASP then ran HSE06 on seven of the defect's structures and on the perfect cell, with the atoms held. Those are the states that were stable in r²SCAN or might become so, and the hybrid hasn't tested any other charge. The valence-band top is the perfect cell's highest level, moved by r²SCAN's step from its k-point to the true top, and the gap of 4.7 eV is HSE06's by our DFT code. These values leave out spin–orbit coupling, which narrows the ground state's gap by 0.05 eV.", "The study in r²SCAN has these doubts. A charge more negative than −2 would be unusual for this defect, and isn't counted. Whether a charge more negative than 0 is stable isn't known, since that turns on an energy that this method can't give. The hybrid ran only on its structures, so a level beside a charge of −4 isn't settled here either.", "As the Fermi level rises through the gap, the defect's charge seems to go from +2 to 0, then −4. (+2/0) lies 2.79 eV above the valence-band top and 1.87 eV below the conduction-band bottom. It takes more than one electron at once (negative U), and there the charge +1 lies 0.41 eV higher. (0/−4) isn't settled, and came out 3.85 eV above the valence-band top and 0.81 eV below the conduction-band bottom. It takes more than one electron at once (negative U), and there the charge −1 lies 0.39 eV higher, −2 lies 0.26 eV higher and −3 lies 0.45 eV higher.", "Counting from the valence-band top, the study from r²SCAN's energies, in the same gap, has (+2/0) at 2.73 eV; (0/−4) at 3.75 eV. Not all of that study's levels are settled.", "At a charge of +2, its 3 nearest Te (at first 2.13 Å away) move about 0.3 Å outwards, and its 3 nearest O (at first 2.58 Å away) move about 0.05 Å inwards. At a charge of 0, its 3 nearest Te (at first 2.13 Å away) move by up to 0.3 Å outwards and 0.7 Å inwards, and its 3 nearest O (at first 2.58 Å away) move by under 0.05 Å on average. At a charge of −4, one Te atom nearby moves 1.3 Å towards the site, and then has 1 O at 2.33 Å and 2 Te at 2.76 Å.", "At a charge of −4 the defect has more electrons than its kind usually holds. The extra electrons may be trapped on the host's atoms beside it, and no run shows whether they would be lower if trapped far away.", "HSE06 often makes so wide a gap too narrow, by a few tenths of an eV or, in the widest, by over 2 eV, so levels may lie further from one edge or both than is given, and one just inside the true gap may be missed."]}, "run_times": {"this_property": ["Our DFT code, r²SCAN single point (48 atoms, 3×3×3 k-mesh): 22 s on 4 vCPUs (Intel Xeon).", "Our DFT code, HSE06 single point (48 atoms, 2×2×2 k-mesh): 2.0 min on 16 vCPUs (Intel Xeon).", "Our DFT code, r²SCAN single point with band energies (48 atoms, 3×3×3 k-mesh, bands at 4 k-points): 21 s on 16 vCPUs (AMD EPYC).", "Our DFT code, r²SCAN DFPT Γ-point phonons, permittivity and Born charges with their ground state (48 atoms, 3×3×3 k-mesh, further k-points of its own for the field's response): 3.2 min on 16 vCPUs (AMD EPYC).", "pydefect, finite-size charge corrections, 27 runs: 2 to 3 s each on 4 vCPUs, summing to 68 s.", "Its runs, timed or not, include those on the perfect crystal, and the semilocal search for the defect's structures."]}}